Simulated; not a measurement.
{"formula": "SrAu2GeS4", "space_group": "I222", "property": "Raman spectrum", "method": {"name": "harmonic modes at Γ, from force constants by displacements in r²SCAN+rVV10, and Born charges and Raman tensors by perturbation theory in r²SCAN, with Placzek's formula for a powder's areas at 532 nm and 300 K, off resonance", "program": "The DFT code, with our own scripts for the modes, their symmetries and their areas", "known_error": "In our tests on 40 insulators, half of 110 measured Raman lines were met within 1.4%, and nine in ten within 7%; the line of largest area was the one that is measured strongest in 8 of 10 crystals (whose spectra we took from memory), and no efficiency was set against a measured one."}, "notes": ["Strongest means of largest area. Widths aren't calculated, and a narrow line may stand taller.", "Only a few kinds of bond are examined in naming a mode's motion, so it may also stretch others.", "Stability away from Γ wasn't calculated.", "The values leave out spin–orbit coupling."], "caution": "Some of these results are doubtful; see the notes after them.", "structure": {"cell": {"a": 6.351, "b": 7.498, "c": 7.934}, "sites": [["Sr", "2a", 0, 0, 0], ["Au", "4h", 0.5, 0.3054, 0], ["Ge", "2d", 0, 0.5, 0], ["S", "8k", 0.1982, 0.3243, 0.1648]], "relaxed_in": "r²SCAN+rVV10", "starting_structure": "a calculated one from the Alexandria database"}, "values": {"lines_allowed_by_symmetry": 21, "strongest_line_cm-1": 315, "strongest_line_percent_of_area": 32, "strongest_line_efficiency_1e-9_per_cm_per_sr": 3000, "total_efficiency_1e-9_per_cm_per_sr": 9200, "lines": [{"frequency_cm-1": 32, "symmetry": "B1", "area_percent_of_strongest": null, "kinetic_energy_and_motion": "Sr 73%, Au 17%"}, {"frequency_cm-1": 42, "symmetry": "B3", "area_percent_of_strongest": null, "kinetic_energy_and_motion": "Sr 60%, Au 25%"}, {"frequency_cm-1": 56, "symmetry": "B3", "area_percent_of_strongest": 68, "kinetic_energy_and_motion": "Au 81%, Sr 17%"}, {"frequency_cm-1": 77, "symmetry": "B1", "area_percent_of_strongest": 5, "kinetic_energy_and_motion": "Au 76%"}, {"frequency_cm-1": 78, "symmetry": "B2", "area_percent_of_strongest": 4, "kinetic_energy_and_motion": "Au 40%, Sr 33%, S 15%"}, {"frequency_cm-1": 83, "symmetry": "B1", "area_percent_of_strongest": 2, "kinetic_energy_and_motion": "Ge 37%, Au 32%, S 26%"}, {"frequency_cm-1": 86, "symmetry": "A", "area_percent_of_strongest": 12, "kinetic_energy_and_motion": "Au 100%"}, {"frequency_cm-1": 144, "symmetry": "B2", "area_percent_of_strongest": "<1", "kinetic_energy_and_motion": "Sr 43%, Ge 35%, S 20%"}, {"frequency_cm-1": 147, "symmetry": "B3", "area_percent_of_strongest": 2, "kinetic_energy_and_motion": "S 44%, Ge 39%"}, {"frequency_cm-1": 171, "symmetry": "B3", "area_percent_of_strongest": 1, "kinetic_energy_and_motion": "S 68%, Ge 21%"}, {"frequency_cm-1": 172, "symmetry": "B1", "area_percent_of_strongest": "<1", "kinetic_energy_and_motion": "S 88%"}, {"frequency_cm-1": 201, "symmetry": "A", "area_percent_of_strongest": 11, "kinetic_energy_and_motion": "S 100%"}, {"frequency_cm-1": 217, "symmetry": "B2", "area_percent_of_strongest": "<1", "kinetic_energy_and_motion": "S 79%"}, {"frequency_cm-1": 315, "symmetry": "A", "area_percent_of_strongest": 100, "kinetic_energy_and_motion": "S 100%; stretches Au–S"}, {"frequency_cm-1": 315, "symmetry": "B2", "area_percent_of_strongest": 12, "kinetic_energy_and_motion": "S 97%; stretches Au–S"}, {"frequency_cm-1": 322, "symmetry": "B3", "area_percent_of_strongest": 5, "kinetic_energy_and_motion": "S 80%, Au 17%; stretches Au–S"}, {"frequency_cm-1": 331, "symmetry": "B1", "area_percent_of_strongest": 5, "kinetic_energy_and_motion": "S 77%, Au 15%; stretches Au–S"}, {"frequency_cm-1": 337, "symmetry": "A", "area_percent_of_strongest": 74, "kinetic_energy_and_motion": "S 100%; stretches Ge–S"}, {"frequency_cm-1": 366, "symmetry": "B3", "area_percent_of_strongest": 5, "kinetic_energy_and_motion": "S 75%, Ge 25%; stretches Ge–S"}, {"frequency_cm-1": 371, "symmetry": "B1", "area_percent_of_strongest": 2, "kinetic_energy_and_motion": "S 69%, Ge 30%; stretches Ge–S"}, {"frequency_cm-1": 376, "symmetry": "B2", "area_percent_of_strongest": 1, "kinetic_energy_and_motion": "S 69%, Ge 31%; stretches Ge–S"}], "optical_modes_by_where_symmetry_allows_them": {"Raman": "4A", "Raman and infrared": "6B1 + 5B2 + 6B3"}, "mean_electronic_permittivity": 6.31}, "ground_state": {"method": "r²SCAN+rVV10", "program": "dft", "energy_above_hull_meV_per_atom": 25, "magnetic_order": "none"}, "notes_on_the_results": {"notes": ["Its lines under 50 cm⁻¹ aren't counted among the strongest, in the shares or in the efficiencies. They lie close to the laser's own line, and their areas go nearly as the inverse square of an unsure frequency. As calculated, and in percent of the strongest line above 50 cm⁻¹, those areas are 5 at 32 and 31 at 42 cm⁻¹.", "The line at 337 cm⁻¹ is 74% as strong as the strongest, so the calculation's error could make them change places.", "In the vibration at 315 cm⁻¹, with the largest move of an atom taken as 0.1 Å, the first-order changes of length include +0.03 Å for Ge–S (2.24 Å long), +0.09 Å for Au–S (2.32 Å long) and −0.02 to −0.01 Å for Sr–S (3.03 to 3.53 Å long).", "With a least direct gap of only 1.27 eV in r²SCAN+rVV10, the Raman strengths are rough, and in our test a gap of 1.2 eV gave ZnO the wrong strongest line. They grow fast as a gap narrows, so any error in the gap shows in them, and a laser of 2.33 eV that is near the real gap, or above it, gives other strengths, by resonance.", "Polar modes are given at their transverse frequencies, with only the Raman area that is scattered within about 15 cm⁻¹ of those. Their longitudinal and oblique waves scatter at other frequencies, up to 388 cm⁻¹, and are left out of the lines, the total and the shares.", "The remaining notes are on the crystal's structure and ground state.", "At its size, the gap in r²SCAN+rVV10 is typically 20 to 40% too narrow, by our tests, and can be under half the real one."]}, "run_times": {"this_property": ["r²SCAN+rVV10 finite-difference Γ-point phonons with their ground state (8 atoms, 5×5×5 k-mesh): 59 s on 16 vCPUs (AMD EPYC).", "r²SCAN DFPT permittivity and Born charges with their ground state (8 atoms, 5×5×5 k-mesh, further k-points of its own for the field's response): 23 s on 16 vCPUs (AMD EPYC).", "r²SCAN DFPT Raman tensors and χ⁽²⁾ with their ground state (8 atoms, 4×4×4 k-mesh, 6×6×6 k-mesh for the density and further k-points of its own for the field's response): 2.0 min on 16 vCPUs (AMD EPYC).", "Together these used 54 vCPU-minutes."]}}